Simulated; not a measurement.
{"formula": "CaZnTi2O6", "space_group": "C2/c", "property": "band gap under pressure", "method": {"name": "r²SCAN, from cells of slightly less and more volume with the shape and atoms relaxed, at 0 K", "program": "dft", "known_error": "In our tests of r²SCAN on nine mostly stiff crystals without moments, the gap's dE/d ln V was on average 1.0 eV from the measured one and its dE/dP 7 meV per GPa, though a soft crystal's error per GPa can be many times that."}, "notes": ["The remaining notes are on the crystal's structure and ground state.", "In a wide-gap oxide of Ti, V, Nb, Ta, Mo or W, the gap in r²SCAN is typically 0 to 15% below the measured edge of absorption, by our tests."], "caution": "Some of these results are doubtful; see the notes after them.", "values": {"gap_slope_with_pressure_meV_per_GPa": 9.6, "gap_slope_with_log_volume_eV": -0.84, "least_direct_gap_slope_with_log_volume_eV": -0.8, "hydrostatic_bulk_modulus_GPa": 87.5}, "structure": {"cell": {"a": 9.318, "b": 10.58, "c": 6.095, "beta": 114.59}, "sites": [["Ca", "4e", 0, 0.1013, 0.25], ["Zn", "4e", 0, 0.7995, 0.25], ["Ti", "8f", 0.1505, 0.4185, 0.1846], ["O", "8f", 0.1033, 0.2602, 0.0761], ["O", "8f", 0.1161, 0.4509, 0.4613], ["O", "8f", 0.1348, 0.0752, 0.6763]], "relaxed_in": "r²SCAN", "starting_structure": "a calculated one from the Alexandria database"}, "ground_state": {"method": "r²SCAN", "program": "dft", "energy_above_hull_meV_per_atom": 58, "band_gap_eV": 3.87, "magnetic_order": "none"}, "notes_on_the_results": {"notes": ["With 2% less and more volume (steps of 0.02 in ln V), and the shape and atoms relaxed, the pressure changes by +1.79 and −1.71 GPa, which is a bulk modulus of 87.5 GPa. Each 1% of volume changes a by 0.33%, b by 0.42% and c by 0.24%, and the angles too.", "The r²SCAN gap changes by +18 meV when squeezed and by −16 meV when stretched, so dE/d ln V is −0.84 eV and dE/dP is 9.6 meV per GPa.", "The least direct gap changes by +17 meV when squeezed and by −15 meV when stretched, so its dE/d ln V is −0.80 eV and its dE/dP is 9.1 meV per GPa.", "A slope of under 1 eV in the volume is within the method's error, so even its sign is unsure."]}, "run_times": {"this_property": ["r²SCAN relaxation in a fixed cell, 9 runs (20 atoms, 144 k-points): from 10 s (2 steps) to 34 s (6 steps) on 16 vCPUs (AMD EPYC), summing to 3.1 min.", "r²SCAN single point with band energies, 3 runs (20 atoms, 36 k-points): from 9 s (bands at 47 k-points) to 11 s (bands at 63 k-points) on 16 vCPUs (AMD EPYC), summing to 30 s.", "Together these used 58 vCPU-minutes."]}}